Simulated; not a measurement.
{"formula": "HfMnAl5", "space_group": "P4/mmm", "property": "relaxed structure and formation energy", "method": {"name": "r²SCAN", "program": "dft", "known_error": "On magnetic metals in our tests, it missed measured formation enthalpies by 0.08 eV per atom and volumes by 2% on average. Its competing phases and elements may have used any of our builds. Put on one zero, their energies agreed within 0.13 meV per atom in nine of ten, but about one magnetic run in fifty ended in another state."}, "notes": ["A learned potential took the relaxation's first steps, and DFT finished it. No distortion of lower symmetry was looked for, except any that an order of spins or orbitals brings, so the crystal may be unstable against one.", "The values with spin–orbit coupling rest on a further run, with no atom moved and the spins started along c. All the others leave it out.", "The hull is built from a list of measured and predicted phases of these elements, in the same method. Most of those were relaxed by a learned potential and then loosely by DFT, which in a few left the potential's cell as it was.", "In our tests the cohesive energies of 22 transition metals missed by 0.4 eV per atom on average, and a compound carries its elements' errors in proportion.", "The states at the Fermi level are averaged over about 0.1 eV.", "A label such as Al1 counts that element's sites, in the structure's order.", "The formation energy is relative to hcp Hf, antiferromagnetic δ-Mn (lower in r²SCAN than its usual form) and fcc Al.", "Our list of phases has no other structure of this formula, so none was compared.", "r²SCAN can give a metal moments that are too large, or that the real one lacks, and can choose the wrong order."], "structure": {"cell": {"a": 4.18, "c": 6.639}, "sites": [["Hf", "1a", 0, 0, 0], ["Mn", "1b", 0, 0, 0.5], ["Al", "1c", 0.5, 0.5, 0], ["Al", "4i", 0, 0.5, 0.3017]], "relaxed_in": "r²SCAN", "before_relaxation": {"source": "a calculated one from the Alexandria database", "space_group": "P4/mmm", "cell": {"a": 4.152, "c": 6.684}, "sites": [["Hf", "1a", 0, 0, 0], ["Mn", "1b", 0, 0, 0.5], ["Al", "1c", 0.5, 0.5, 0], ["Al", "4i", 0, 0.5, 0.3058]]}}, "values": {"formation_energy_eV_per_atom": -0.297, "energy_above_hull_meV_per_atom": 66, "cohesive_energy_eV_per_atom": 4.23, "band_gap_eV": 0.0, "states_at_fermi_level_per_eV_per_atom": 0.27, "unenhanced_sommerfeld_coefficient_mJ_per_K2_per_mol_of_atoms": 0.64, "density_g_per_cm3": 5.27, "volume_Å3_per_atom": 16.57, "magnetic_order": "antiferromagnetic", "kind_of_order_is_decided_in_this_method": true, "net_moment_μB_per_formula_unit": 0.0, "formation_energy_with_spin_orbit_eV_per_atom": -0.296, "band_gap_with_spin_orbit_eV": 0.0, "states_at_fermi_level_with_spin_orbit_per_eV_per_atom": 0.27, "dimensions_of_bonding": 3, "is_polar": false, "nearest_neighbours_Å": {"Mn–Al": 2.47, "Al–Al": 2.63, "Hf–Al": 2.89}, "neighbours": {"Hf": "12 Al (8 at 2.89 and 4 at 2.96 Å) and 2 Mn at 3.32 Å", "Mn": "8 Al at 2.47 Å and 2 Hf at 3.32 Å", "Al1": "8 Al at 2.89 Å and 4 Hf at 2.96 Å [cuboctahedron]", "Al2": "2 Mn at 2.47 Å, 7 Al (1 at 2.63, 2 at 2.89 and 4 at 2.96 Å) and 2 Hf at 2.89 Å"}, "lowest_mixture_of_other_formulas": [{"formula": "HfAl3", "space_group": "I4/mmm", "share_of_atoms": 0.571, "formation_energy_eV_per_atom": -0.439, "structure_is_from": "the Materials Project"}, {"formula": "Mn3Al5", "space_group": "I4/mmm", "share_of_atoms": 0.305, "formation_energy_eV_per_atom": -0.283, "structure_is_from": "Alexandria"}, {"formula": "Mn3Al10", "space_group": "P6_3/mmc", "share_of_atoms": 0.124, "formation_energy_eV_per_atom": -0.214, "structure_is_from": "the Materials Project"}], "energy_above_that_mixture_meV_per_atom": 66}, "notes_on_the_results": {"notes": ["It has no gap, as the valence and conduction bands overlap, by at least 0.64 eV.", "With spin–orbit coupling it has no gap, as the valence and conduction bands overlap by at least 0.62 eV. Without it there is none, as they overlap by at least 0.64 eV. The two overlaps come from different k-points, so a change in them needn't all be the coupling's."]}, "run_times": {"relaxation_and_ground_state": ["The learned potential PET-OMat, first guess at the structure, which DFT may not use (7 atoms): 10 s on 4 vCPUs (Intel Xeon).", "r²SCAN single point, 15 runs: from 9 s (7 atoms, 384 k-points, light settings) to 19 s (14 atoms, 196 k-points, spin-polarised, light settings) on 4 vCPUs (AMD EPYC), summing to 3.2 min.", "r²SCAN single point, 5 runs (spin-polarised): from 9 s (14 atoms, 192 k-points, light settings) to 21 s (28 atoms, 100 k-points, light settings) on 16 vCPUs (AMD EPYC), summing to 63 s.", "r²SCAN relaxation, 3 runs (spin-polarised): from 10 s (7 atoms, 384 k-points, 6 steps) to 19 s (14 atoms, 243 k-points, 6 steps) on 16 vCPUs (AMD EPYC), summing to 43 s.", "r²SCAN single point with band energies, 3 runs (14 atoms, 392 k-points, spin-polarised): from 11 s (bands at 10 k-points) to 32 s (bands at 302 k-points) on 16 vCPUs (AMD EPYC), summing to 55 s.", "r²SCAN single point with density of states (14 atoms, 75 k-points, 600-point k-mesh for the density of states, spin-polarised): 11 s on 16 vCPUs (AMD EPYC).", "r²SCAN+SOC single point with density of states (14 atoms, 75 k-points, 600-point k-mesh for the density of states): 23 s on 16 vCPUs (AMD EPYC).", "r²SCAN+SOC single point with band energies (14 atoms, 75 k-points, bands at 11 k-points): 10 s on 16 vCPUs (AMD EPYC).", "Together these used 68 vCPU-minutes."]}}